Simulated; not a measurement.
{"formula": "Ga8Al", "space_group": "P-1", "property": "relaxed structure and formation energy", "method": {"name": "r²SCAN", "program": "dft", "known_error": "On alloys and other crystals with few anions or none in our tests, it missed measured formation enthalpies by 0.05 eV per atom and volumes by 1.5% on average. Its competing phases and elements may have used any of our builds. Put on one zero, their energies agreed within 0.13 meV per atom in nine of ten, but about one magnetic run in fifty ended in another state."}, "notes": ["DFT took every step of the relaxation. No distortion of lower symmetry was looked for, except any that an order of spins or orbitals brings, so the crystal may be unstable against one.", "The hull is built from a list of measured and predicted phases of these elements, in the same method. Most of those were relaxed by a learned potential and then loosely by DFT, which in a few left the potential's cell as it was.", "The states at the Fermi level are averaged over about 0.1 eV.", "A label such as Ga1 counts that element's sites, in the structure's order.", "The formation energy is relative to α-Ga and fcc Al."], "caution": "Some of these results are doubtful; see the notes after them.", "structure": {"cell": {"a": 2.737, "b": 7.921, "c": 7.78, "alpha": 77.19, "beta": 84.58, "gamma": 83.51}, "sites": [["Ga", "2i", 0.1528, 0.7002, 0.324], ["Ga", "2i", 0.6344, 0.6465, 0.6478], ["Ga", "2i", 0.566, 0.3246, 0.0137], ["Ga", "2i", 0.4617, 0.9863, 0.6774], ["Al", "1a", 0, 0, 0]], "relaxed_in": "r²SCAN", "before_relaxation": {"source": "a calculated one from the Alexandria database", "space_group": "P-1", "cell": {"a": 2.887, "b": 7.453, "c": 8.137, "alpha": 77.86, "beta": 89.87, "gamma": 79.34}, "sites": [["Ga", "2i", 0.1641, 0.6912, 0.2972], ["Ga", "2i", 0.1659, 0.65, 0.6438], ["Ga", "2i", 0.3324, 0.3288, 0.0236], ["Ga", "2i", 0.4847, 0.9808, 0.6742], ["Al", "1a", 0, 0, 0]]}}, "values": {"formation_energy_eV_per_atom": 0.096, "energy_above_hull_meV_per_atom": 96, "cohesive_energy_eV_per_atom": 2.83, "band_gap_eV": 0.0, "states_at_fermi_level_per_eV_per_atom": 0.34, "unenhanced_sommerfeld_coefficient_mJ_per_K2_per_mol_of_atoms": 0.79, "density_g_per_cm3": 5.96, "volume_Å3_per_atom": 18.11, "magnetic_order": "none", "dimensions_of_bonding": 3, "is_polar": false, "nearest_neighbours_Å": {"Ga–Ga": 2.69, "Ga–Al": 2.72}, "neighbours": {"Ga1": "8 Ga at 2.71 to 2.88 Å and 1 Al at 3.08 Å", "Ga2": "7 Ga at 2.69 to 2.88 Å", "Ga3": "6 Ga at 2.69 to 3.04 Å and 2 Al at 2.73 and 3.17 Å", "Ga4": "7 Ga at 2.71 to 3.04 Å and 2 Al at 2.72 and 3.06 Å", "Al": "10 Ga at 2.72 to 3.17 Å and 2 Al at 2.74 Å [distorted cuboctahedron]"}, "lowest_mixture_of_other_formulas": [{"formula": "Ga", "share_of_atoms": 0.889}, {"formula": "Al", "share_of_atoms": 0.111}], "energy_above_that_mixture_meV_per_atom": 96}, "notes_on_the_results": {"notes": ["The crystal's relaxation moved far from the starting structure.", "Another structure of this formula, one from Alexandria in space group P-1 too but with its atoms arranged differently, lies 17 meV per atom above the crystal.", "No moments survive from a start with parallel spins."]}, "run_times": {"relaxation_and_ground_state": ["The learned potential PET-MAD, first guess at the structure, which DFT may not use (9 atoms): 10 s on 4 vCPUs (Intel Xeon).", "r²SCAN single point, 4 runs (9 atoms): from 11 s (208 k-points, light settings) to 16 s (72 k-points, spin-polarised) on 4 vCPUs (AMD EPYC), summing to 55 s.", "r²SCAN single point, 3 runs (9 atoms): from 10 s (224 k-points, spin-polarised, light settings) to 13 s (570 k-points) on 16 vCPUs (AMD EPYC), summing to 33 s.", "r²SCAN relaxation, 8 runs (9 atoms): from 10 s (108 k-points, 8 steps) to 63 s (612 k-points, 17 steps) on 16 vCPUs (AMD EPYC), summing to 3.9 min.", "r²SCAN single point with band energies (9 atoms, 320 k-points, bands at 706 k-points): 20 s on 16 vCPUs (AMD EPYC).", "Together these used 81 vCPU-minutes."]}}